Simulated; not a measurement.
{"formula": "Ca3SnSi2O9", "space_group": "P2_1/c", "property": "spin–orbit splittings at the band edges", "method": {"name": "r²SCAN with spin–orbit coupling", "program": "dft", "known_error": "In our tests on 11 semiconductors with no atom heavier than tellurium, r²SCAN's split-off energies were typically 5% under the measured ones (in Carrier and Wei, arXiv:cond-mat/0403409), while its gaps are usually too narrow, and its spin splittings have had only one test against measurement (Sakano et al., arXiv:1205.3005)."}, "notes": ["The bands, and so the gap, were made self-consistent with spin–orbit coupling, with no atom moved.", "The crystal has an inversion, which with time reversal keeps every level twofold, so no band's spins are split.", "Coordinates of k are in the reciprocal axes of the conventional cell.", "The remaining notes are on the crystal's structure and ground state.", "The gap in r²SCAN is typically 20 to 30% too narrow, by our tests."], "values": {"r²SCAN_gap_without_the_coupling_eV": 4.39, "r²SCAN_gap_with_the_coupling_eV": 4.39, "valence_top_at": "near k = (0.5, 0.21, 0)", "conduction_bottom_at": "Γ", "valence_spin_splitting_meV": 0, "valence_spin_splitting_coefficient_α_eV_Å": 0, "conduction_spin_splitting_meV": 0, "conduction_spin_splitting_coefficient_α_eV_Å": 0}, "structure": {"cell": {"a": 7.339, "b": 10.062, "c": 10.42, "beta": 91.22}, "sites": [["Ca", "4e", 0.1187, 0.1645, 0.0831], ["Ca", "4e", 0.3636, 0.08, 0.3899], ["Ca", "4e", 0.3722, 0.6944, 0.4035], ["Sn", "4e", 0.1193, 0.5591, 0.1174], ["Si", "4e", 0.1678, 0.6247, 0.685], ["Si", "4e", 0.4004, 0.137, 0.8043], ["O", "4e", 0.0846, 0.0025, 0.2596], ["O", "4e", 0.0899, 0.1168, 0.5093], ["O", "4e", 0.103, 0.7312, 0.2379], ["O", "4e", 0.1458, 0.6058, 0.5333], ["O", "4e", 0.3025, 0.5006, 0.2618], ["O", "4e", 0.3393, 0.6097, 0.0173], ["O", "4e", 0.3539, 0.2322, 0.2199], ["O", "4e", 0.3803, 0.169, 0.9542], ["O", "4e", 0.3836, 0.6078, 0.7316]], "relaxed_in": "r²SCAN", "starting_structure": "a calculated one from the Materials Project"}, "ground_state": {"method": "r²SCAN", "program": "dft", "energy_above_hull_meV_per_atom": 0, "magnetic_order": "none"}, "notes_on_the_results": {"notes": ["Without the coupling, neither edge is a threefold level that lies clear of the other bands, so no split-off energy is given."]}, "run_times": {"this_property": ["r²SCAN+SOC single point with band energies (60 atoms, 12 k-points, with a search for the band edges over many further k-points): 82 s on 16 vCPUs (AMD EPYC)."]}}